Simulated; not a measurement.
{"formula": "NaInAs2O7", "space_group": "C2/c", "property": "Bader charges", "method": {"name": "r²SCAN, with Bader's analysis of the density", "program": "our DFT code", "known_error": "In our tests on over 100 crystals, our DFT code's and VASP's mean charges of an element differed by 0.01 e in the median, and by about 0.3 e at most, in perchlorates, where our DFT code's match a calculation with all the electrons."}, "notes": ["A Bader charge is not an oxidation state: in a salt it's usually smaller, and in an alloy it also counts how the atoms share the space.", "Our own script averages the atoms' charges, and gives any maximum of the density on a bond between two like atoms of a non-metal or metalloid to those atoms.", "The remaining notes are on the crystal's structure and ground state.", "The gap in r²SCAN is typically 20 to 30% too narrow, by our tests."], "structure": {"cell": {"a": 10.313, "b": 8.715, "c": 13.946, "beta": 110.05}, "sites": [["Na", "8f", 0.0984, 0.1402, 0.1214], ["In", "8f", 0.1378, 0.2649, 0.6397], ["As", "8f", 0.1232, 0.4575, 0.4235], ["As", "8f", 0.1687, 0.0767, 0.8657], ["O", "8f", 0.0242, 0.0921, 0.8947], ["O", "8f", 0.0231, 0.4631, 0.6498], ["O", "8f", 0.0921, 0.2963, 0.478], ["O", "8f", 0.1756, 0.0963, 0.3157], ["O", "8f", 0.1923, 0.4025, 0.0197], ["O", "8f", 0.195, 0.2269, 0.8008], ["O", "8f", 0.2434, 0.4342, 0.3698]], "relaxed_in": "r²SCAN", "starting_structure": "a measured one from the Crystallography Open Database"}, "values": {"mean_charges_e": {"Na": 0.9, "In": 2.1, "As": 2.84, "O": -1.24}, "mean_basin_volumes_Å3": {"Na": 9.0, "In": 11.4, "As": 7.8, "O": 15.8}}, "ground_state": {"method": "r²SCAN", "program": "our DFT code", "energy_above_hull_meV_per_atom": 0, "magnetic_order": "none"}, "run_times": {"this_property": ["Our DFT code, r²SCAN single point with Bader charges (44 atoms, 72 k-points): 27 s on 16 vCPUs (AMD EPYC)."]}}